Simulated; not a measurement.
{"step": "CCHCO* → CHC* + CO*", "face": "Co(0001)", "about": "Part of a network of reactions for the thermal atomic layer deposition of Co on itself. The slab was cut from the crystal at rev-vdW-DF2's lattice (a = 2.478, c = 4.003 Å), and is 6.0 Å thick, with its lowest 50% of atoms held. It's a magnet in rev-vdW-DF2, with up to 1.7 μB on an atom, and the learned potentials that proposed its structures take no spin. In rev-vdW-DF2's tests of this slab with Cl, CO and an adatom, a finer k-mesh than the energies' moved an energy of adsorption by up to 0.02 eV (1.2%), a wider cell (where the site was the same) by 0.01 eV (0.7%), and more held layers by 0.02 eV (0.9%), where the percentages are of those energies' mean size. r²SCAN+rVV10 makes the clean slab a stronger magnet than rev-vdW-DF2 does (1.80 μB an atom against 1.67), and can stand apart on it: counted from CH₄ and H₂, it puts a C atom 0.67 eV higher, against at most 0.13 on the pure metals without spin.", "method": "Plane-wave PAW DFT in our DFT code. rev-vdW-DF2 made the structures and vibrations, from starts that learned potentials proposed, and r²SCAN+rVV10, optB88-vdW and RPBE are single points on those structures. optB88-vdW is close kin to rev-vdW-DF2, so their agreement shows little, and RPBE has no dispersion, so it binds large fragments too weakly. A star marks what is adsorbed. Each fragment is alone in its cell on a clean face, where a film that grows is crowded and rough. Energies are electronic, with no zero-point energy unless they say so. The slab is Co64, with its lowest 32 atoms held, in a cell of 0.85 nm² by 22.5 Å, with a dipole correction. Its k-mesh is 2×2 shifted for structures and 3×3 shifted for energies, which are extrapolated from a Gaussian smearing of 0.2 eV. Each energy had a search for lower electronic states. rev-vdW-DF2's also tested for a magnet, and the other methods have spin only where it found one. Wavenumbers are with the slab held still, so by the reduced mass the stretch of a bond to one of its atoms is too low, by up to about half where that atom is much the lighter. Reactants and products are each at their lowest found, and apart, from runs that aren't among those timed here. Atoms count as bonded within 1.22 times the sum of their covalent radii plus 0.1 Å, and hollows of different stacking aren't told apart.", "search": "The learned potential PET-MAD began 18 scans and 40 guesses with the bonds half made, and refined the lowest, which it also tried at 24 other places. Another learned potential climbed from 32 copies of the lowest tops. DFT tried 3 of the lowest paths, and a lower one may exist. Moves between sites and conformers are taken to be faster than the step. One calculator jumped between all these structures, which is the likely cause of any warning on its trajectory's energy.", "known_errors": ["Against 15 barriers of small molecules on Ru, Rh, Ir and NiAl, derived from measurements (three are those of functionals that match molecular beams, one of them RPBE), the mean absolute error was 0.41 eV (46% of the mean size) in rev-vdW-DF2, 0.50 (55%) in r²SCAN+rVV10, 0.35 (39%) in optB88-vdW and 0.16 (18%) in RPBE. On average rev-vdW-DF2 put the 7 from the gas 0.56 eV (77%) too low, the 5 splittings on the surface 0.29 eV (31%) too low and the 3 recombinations 0.28 eV (22%) too high. In rev-vdW-DF2, 29 differences between them of over 0.2 eV (0.87 on average) were 58% off, and 86% had the right sign. So rev-vdW-DF2 missed our pass mark (0.2 eV and 25%, with differences under 50% off and 85% right in sign). RPBE met it. Trends between faces are barely tested. No measured case had a halogen, a precursor or a large ligand, or was on Mo or a silicide.", "A random 162 steps were searched again on PET-MAD alone, about three times as hard and from another seed. In rev-vdW-DF2 its top was over 0.1 eV lower (about 14% of a typical barrier) in 24, and that much higher in 11. Only 10 of the lower ones were converged saddles that lead to the products, and those were at most 0.5 eV lower.", "As a test of the program alone, VASP made r²SCAN+rVV10 single points on the same structures for 1099 steps of smaller fragments without spin. Its barriers differed from our DFT code's by a mean 0.004 eV (0.6% of their mean size), and by at most 0.03."], "outcome": "The top is a saddle that was converged on DFT's forces, with a negative curvature along its mode. DFT relaxations from its two sides gave the structures before and after it. Those could stop at 0.05 eV/Å, so either may be a shelf and no true minimum.", "top_above_the_reactants_eV": {"rev-vdW-DF2": 0.52, "r²SCAN+rVV10": 0.47, "optB88-vdW": 0.57, "RPBE": 0.48, "range": "0.10 eV, 20% of their mean size (0.10 eV without RPBE)"}, "reaction_energy_eV": {"rev-vdW-DF2": -0.76, "r²SCAN+rVV10": -0.88, "optB88-vdW": -0.74, "RPBE": -0.87, "range": "0.14 eV, 17% of their mean size (0.14 eV without RPBE)", "signs": "agree"}, "rates": {"about": "By transition-state theory, at kT/h over the highest in free energy of the top and the two sides, with no tunnelling, diffusion or count of equivalent paths. Where two fragments meet, a constant is per site, and is to be multiplied by both coverages. The adsorbate's atoms vibrate harmonically on a rigid slab, with imaginary modes and those under 50 cm⁻¹ raised to that, which understates the entropy of what is loosely bound.", "°C": [200, 300, 400], "forward": {"rev-vdW-DF2_zero_point_change_to_the_top_eV": -0.08, "rev-vdW-DF2_prefactor_over_the_top_at_300_°C_per_s": "3.0e+13", "log10_rate_constant_per_s": {"rev-vdW-DF2": [8.7, 9.6, 10.2], "r²SCAN+rVV10": [9.3, 10.1, 10.7], "optB88-vdW": [8.2, 9.2, 9.9], "RPBE": [9.1, 9.9, 10.5], "range": [1.1, 0.9, 0.8], "range_without_RPBE": [1.1, 0.9, 0.8]}}, "backward": {"rev-vdW-DF2_zero_point_change_to_the_top_eV": 0.0, "rev-vdW-DF2_prefactor_over_the_top_at_300_°C_per_s": "3.0e+12", "log10_rate_constant_per_s": {"rev-vdW-DF2": [-1.2, 1.2, 2.9], "r²SCAN+rVV10": [-1.9, 0.6, 2.4], "optB88-vdW": [-1.5, 0.9, 2.6], "RPBE": [-1.9, 0.6, 2.3], "range": [0.7, 0.6, 0.6], "range_without_RPBE": [0.7, 0.6, 0.5]}}}, "in_rev-vdW-DF2": {"apart": {"CCHCO*": "C to 3 Co (×2); C to 1 Co; O to 1 Co", "CHC*": "C to 3 Co (×2)", "CO*": "C to 3 Co"}, "along_the_path": {"before": {"eV_against_the_top_on_the_structures_mesh": -0.13, "parting_C2–C4_Å": 1.49, "bonded": "C to 3 Co (×2); C to 1 Co; O to 1 Co"}, "top": {"eV_against_the_top_on_the_structures_mesh": 0.0, "parting_C2–C4_Å": 1.73, "bonded": "C to 3 Co (×3)"}, "after": {"eV_against_the_top_on_the_structures_mesh": -1.17, "parting_C2–C4_Å": 2.89, "bonded": "C to 3 Co (×3)"}}, "at_the_top": {"bonds_to_the_slab_Å": {"C1–Co(s)": [1.82, 1.89, 1.92], "C2–Co(s)": [2.11, 2.2, 2.31], "C4–Co(s)": [1.89, 2.0, 2.2]}, "own_bonds_Å": {"C1–C2": 1.41, "C2–H3": 1.1, "C2–C4": 1.73, "C4–O5": 1.22}, "bader_charge_e": -1.14, "bader_charges_e": {"C1": -0.53, "C2": -0.24, "H3": 0.11, "C4": 0.56, "O5": -1.04}, "work_function_eV": {"clean": 5.21, "with_it": 5.26}, "d_band_centre_of_the_bonded_atoms_when_clean_eV": -1.39, "moment_of_the_cell_μB": {"clean": 106.89, "with_it": 104.08}, "largest_move_of_a_slab_atom_Å": 0.14, "wavenumbers_cm-1": "291i 116 159 207 264 293 383 447 487 506 783 1070 1204 1576 3016", "structure_Å": "C1 0.00 0.00 1.15; C2 -1.19 0.55 1.67; H3 -1.57 0.35 2.68; C4 -1.42 2.25 1.47; O5 -1.39 2.96 2.46; Co(s) 0.11 1.56 0.05; Co(s) 1.30 -0.69 0.08; Co(s) -1.30 -0.74 0.00; Co(s) -2.48 1.44 0.13; Co(s) -1.20 3.64 0.05"}}, "run_times": ["a search for a fragment's poses with the learned potential PET-MAD (69 atoms): 298 s on 16 vCPUs (AMD EPYC).", "a search for a step's saddles with the learned potential PET-MAD (69 atoms): 1,673 s on 16 vCPUs (AMD EPYC).", "rev-vdW-DF2 search for a saddle and its ends in our DFT code, with the learned potential PET-MAD choosing the steps, 2 runs (69 atoms): 962 to 1,073 s each on 16 vCPUs (AMD EPYC, Intel Xeon).", "rev-vdW-DF2 relaxation of a slab in our DFT code (64 atoms): 82 s on 16 vCPUs (Intel Xeon).", "rev-vdW-DF2 single point on a slab in our DFT code, with a search for lower electronic states, 3 runs (64 to 69 atoms): 138 to 294 s each on 16 vCPUs (AMD EPYC, Intel Xeon).", "r²SCAN+rVV10 single point on a slab in our DFT code, with a search for lower electronic states, 2 runs (64 to 69 atoms): 241 to 878 s each on 16 vCPUs (AMD EPYC, Intel Xeon).", "optB88-vdW single point on a slab in our DFT code, with a search for lower electronic states, 2 runs (64 to 69 atoms): 228 to 277 s each on 16 vCPUs (AMD EPYC, Intel Xeon).", "RPBE single point on a slab in our DFT code, with a search for lower electronic states, 2 runs (64 to 69 atoms): 124 to 246 s each on 16 vCPUs (AMD EPYC, Intel Xeon).", "searches for saddles and their ends with a learned potential, and not DFT (69 atoms): 14 s on one shared H100.", "rev-vdW-DF2 force constants of an adsorbate by finite differences in our DFT code (69 atoms): 553 s on 16 vCPUs (AMD EPYC)."]}